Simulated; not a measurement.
{"formula": "Hf2Nb2Zn", "space_group": "I4/mmm", "property": "phonon-limited electrical resistivity", "method": {"name": "Harmonic phonons and their coupling to the electrons by linear response in r²SCAN, without spin–orbit coupling, and then the Boltzmann equation, whose result our own script scales to the converged plasma energy", "program": "dft", "known_error": "In our tests it gave 0.35 to 1.6 times the measured resistivities of 37 compounds, and typically 0.85 times."}, "notes": ["The mesh of phonons stands for a supercell 15 Å wide. The electrons' smearing of 0.4 eV, with which the phonons were calculated, can hide a weak charge-density wave. For the sums over the Fermi surface, the phonons and their coupling were interpolated onto a much denser mesh.", "The resistivity that is given without an axis is the inverse of the conductivity's mean over directions, the mean free path is a mean too, and the plasma energy a root mean square.", "In our tests on 20 superconductors, λ in r²SCAN was typically 1.5 times the value inferred from experiment."], "caution": "Some of these results are doubtful; see the notes after them.", "values": {"resistivity_300K_microohm_cm": 36, "resistivity_by_axis_300K_microohm_cm": {"a": 28, "c": 81}, "resistivity_rise_300K_percent_per_K": 0.35, "resistivity_77K_microohm_cm": 6.3, "resistivity_of_8nm_wire_along_best_of_three_axes_300K_microohm_cm": 34, "current_weighted_mean_free_path_300K_nm": 2.5, "drude_lifetime_300K_fs": 5.0, "electronic_thermal_conductivity_by_wiedemann_franz_300K_W_per_m_K": 20, "plasma_energy_eV": 5.2, "plasma_energy_by_axis_eV": {"a": 5.9, "c": 3.4}, "root_mean_square_fermi_speed_1e6_m_per_s": 0.42, "states_of_both_spins_at_fermi_level_per_eV_per_atom": 1.09, "electron_phonon_coupling_lambda": 0.87, "transport_electron_phonon_coupling": 0.85, "phonon_energy_below_which_half_of_the_transport_coupling_lies_meV": 16, "phonon_energy_below_which_half_of_the_resistivity_at_77K_lies_meV": 12}, "structure": {"cell": {"a": 3.358, "c": 16.661}, "sites": [["Hf", "4e", 0, 0, 0.4005], ["Nb", "4e", 0, 0, 0.2055], ["Zn", "2a", 0, 0, 0]], "relaxed_in": "r²SCAN", "starting_structure": "a calculated one from the Alexandria database"}, "ground_state": {"method": "r²SCAN", "program": "dft", "energy_above_hull_meV_per_atom": 10, "magnetic_order": "none"}, "notes_on_the_results": {"notes": ["In μΩ cm, the resistivity is 1207 times the transport coupling, λ_tr, over the square of the plasma energy in eV, times 0.97 for how fully 300 K excites the phonons, and times 0.98 for the rest: the current favours the states that scatter least, and the bands change within kT of the Fermi level. The rise with temperature and the value at 77 K are by Ziman's formula, which at 77 K lay 10 to 80% above the full Boltzmann equation in our tests.", "The mean free path is so short that a real crystal's resistivity would begin to saturate, below the value given. The wire is a square one along a, the best of three directions at right angles, whose walls scatter every electron diffusely. Wires in other directions may differ: in our two tests on cubic metals, they gave up to 7% more in NiAl, and about twice as much in ReO₃.", "The mean free path isn't scaled to the converged plasma energy, and its convergence with the mesh for the Fermi surface wasn't checked. With an eighth of the points on the mesh for the Fermi surface, the resistivity comes out within 1%, and the wire's differs by under 1%. The full mesh's density of states is within 3% of the converged one. The phonons' own mesh wasn't refined. The phonons were calculated directly at none of the wavevectors that would double the primitive cell, so an instability there could be missed."]}, "run_times": {"this_property": ["r²SCAN single point, 2 runs (5 atoms): 6 s (100 k-points) and 11 s (1,125 k-points) on 4 vCPUs (Intel Xeon).", "r²SCAN relaxation (5 atoms, 512 k-points, 5 steps): 20 s on 4 vCPUs (Intel Xeon).", "r²SCAN relaxation (5 atoms, 1,125 k-points, 5 steps): 11 s on 16 vCPUs (Intel Xeon).", "r²SCAN DFPT electron–phonon coupling with its ground state, Boltzmann resistivity and Eliashberg equations (5 atoms, 200 k-points, 25-point q-mesh, 5,400-point fine k- and q-mesh): 15 min on 16 vCPUs (Intel Xeon).", "Together these used 4.0 vCPU-hours."]}}